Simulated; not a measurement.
{"formula": "Ca3Ag2Zn2Sb4", "space_group": "P-3m1", "property": "electric field gradients and quadrupole couplings", "method": {"name": "r²SCAN+rVV10", "program": "dft", "known_error": "In our tests on 74 crystals, 83 quadrupole couplings of various elements lay typically 10% from the measured ones, and within 25% four times in five, though small ones can be far off."}, "notes": ["The gradients are for atoms at rest. Vzz is the tensor's principal value of largest size. A coupling is the size of eQVzz/h, for the isotope's tabulated quadrupole moment Q (Stone, IAEA, INDC(NDS)-0833, 2021). A site's number counts its element's sites in the structure's order.", "Spin–orbit coupling is left out, which can move the gradients at and beside Sb. In our tests it moved some heavy elements' by next to nothing, and Bi's in Bi₂Se₃ by over half."], "caution": "Some of these results are doubtful; see the notes after them.", "structure": {"cell": {"a": 4.604, "c": 15.233}, "sites": [["Ca", "1a", 0, 0, 0], ["Ca", "2c", 0, 0, 0.2659], ["Ag", "2d", "1/3", "2/3", 0.144], ["Zn", "2d", "1/3", "2/3", 0.5674], ["Sb", "2d", "1/3", "2/3", 0.3866], ["Sb", "2d", "1/3", "2/3", 0.8711]], "relaxed_in": "r²SCAN+rVV10", "starting_structure": "a calculated one, made by putting other elements into a structure from the Materials Project or the Crystallography Open Database and relaxing it with the learned potential PET-OMat"}, "values": {"sites": {"Ca1": {"Vzz_1e21_V_per_m2": 0.22, "asymmetry": 0.0, "isotope": "43Ca", "quadrupole_coupling_size_MHz": 0.217, "highest_NQR_line_MHz": 0.047}, "Ca2": {"Vzz_1e21_V_per_m2": 0.18, "asymmetry": 0.0, "isotope": "43Ca", "quadrupole_coupling_size_MHz": 0.176, "highest_NQR_line_MHz": 0.038}, "Ag": {"Vzz_1e21_V_per_m2": 14.8, "asymmetry": 0.0}, "Zn": {"Vzz_1e21_V_per_m2": -0.62, "asymmetry": 0.0, "isotope": "67Zn", "quadrupole_coupling_size_MHz": 1.84, "highest_NQR_line_MHz": 0.551}, "Sb1": {"Vzz_1e21_V_per_m2": -7.29, "asymmetry": 0.0, "Vzz_axis": "along c (towards a neighbouring Zn)", "isotope": "121Sb", "quadrupole_coupling_size_MHz": 95.7, "highest_NQR_line_MHz": 28.7}, "Sb2": {"Vzz_1e21_V_per_m2": -11.5, "asymmetry": 0.0, "Vzz_axis": "along c", "isotope": "121Sb", "quadrupole_coupling_size_MHz": 151, "highest_NQR_line_MHz": 45.2}}}, "ground_state": {"method": "r²SCAN+rVV10", "program": "dft", "energy_above_hull_meV_per_atom": 29, "magnetic_order": "none"}, "notes_on_the_results": {"notes": ["By Löwdin's projections, Sb1's p orbital along the axis of Vzz holds 1.53 electrons, and the two across it 1.47 each on average; Sb2's p orbital along the axis of Vzz holds 1.52 electrons, and the two across it 1.38 each on average. These counts move charge from anions to cations, so they compare only between sites with like neighbours, and to about 0.03 electron. In our tests an imbalance of under 0.2 electron followed the gradient poorly.", "At Ca1, Ca2, Ag and Zn, a coarser mesh of k-points may change the gradient by up to a quarter, or by 0.04 × 10²¹ V/m² where it is small."]}, "run_times": {"this_property": ["r²SCAN+rVV10 single point with electric field gradients, 2 runs (11 atoms): 16 s (960 k-points) and 16 s (450 k-points) on 16 vCPUs (AMD EPYC).", "r²SCAN+rVV10 single point (11 atoms, 450 k-points): 18 s on 16 vCPUs (AMD EPYC).", "Together these used 13 vCPU-minutes."]}}